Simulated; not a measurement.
{"formula": "RbLiMoO4", "space_group": "Cc", "property": "dielectric response", "method": {"name": "r²SCAN perturbation theory, at 0 K", "program": "dft", "known_error": "In our tests against measurements, in r²SCAN, electronic permittivities under 5, in transition metals' compounds, were typically 10% off (4 crystals), and static ones under 20 were 4% off (85, mostly measured at room temperature)."}, "notes": ["The indices and the reflectance, at normal incidence, hold well below the gap and above the vibrations, and the polarisability is by Clausius and Mossotti's relation. A single permittivity is a mean over directions, and the single index and the reflectance follow from the mean electronic permittivity. The principal indices are listed lowest first, and the birefringence is their spread.", "Tensors have x along a and y in the plane of a and b, and a Born tensor is that of the atom at its site's listed position, with a row for each direction of the field. An element's sites are numbered in the structure's order.", "The listed frequencies are harmonic, at Γ and transverse, with each degenerate set given once. Stability away from Γ wasn't calculated.", "The static permittivity is for a cell that keeps its shape, so it leaves out any part from a piezoelectric strain.", "The remaining notes are on the crystal's structure and ground state.", "In a wide-gap oxide of Ti, V, Nb, Ta, Mo or W, the gap in r²SCAN is typically 0 to 15% below the measured edge of absorption, by our tests."], "values": {"static_permittivity": 5.33, "electronic_permittivity": 2.53, "ionic_permittivity": 2.8, "refractive_index": 1.59, "principal_refractive_indices": [1.587, 1.592, 1.593], "birefringence": 0.006, "reflectance_below_the_gap": 0.052, "electronic_polarisability_Å3_per_formula_unit": 10.4, "static_permittivity_tensor": [[5.06, 0, 0.21], [0, 5.68, 0], [0.21, 0, 5.24]], "electronic_permittivity_tensor": [[2.52, 0, 0], [0, 2.53, 0], [0, 0, 2.54]], "born_charges_e": [{"site": "Rb", "mean": 1.25, "tensor": [[1.23, -0.1, 0.02], [0.04, 1.25, 0.04], [-0.03, -0.02, 1.28]]}, {"site": "Li", "mean": 1.25, "tensor": [[1.24, -0.15, -0.23], [0.2, 1.25, -0.04], [0.16, -0.06, 1.27]]}, {"site": "Mo", "mean": 3.48, "tensor": [[3.48, 0.02, 0.11], [0.14, 3.5, 0.01], [-0.02, 0.05, 3.47]]}, {"site": "O1", "mean": -1.51, "tensor": [[-1.93, -1.04, 0.39], [-1.02, -1.69, 0.22], [0.33, 0.22, -0.9]]}, {"site": "O2", "mean": -1.49, "tensor": [[-0.96, -0.61, 0.1], [-0.68, -2.65, 0.34], [0.04, 0.35, -0.86]]}, {"site": "O3", "mean": -1.51, "tensor": [[-1.03, 0.02, 0.58], [-0.02, -0.73, -0.19], [0.57, -0.21, -2.75]]}, {"site": "O4", "mean": -1.48, "tensor": [[-2.03, 0.25, -0.97], [0.29, -0.92, 0.26], [-1.05, 0.28, -1.5]]}], "infrared_active_frequencies_cm-1": [48, 52, 65, 70, 79, 83, 84, 89, 93, 111, 123, 140, 143, 159, 188, 295, 312, 319, 322, 325, 333, 335, 335, 341, 343, 441, 442, 452, 463, 480, 498, 834, 836, 840, 846, 852, 917, 931, 934], "permittivity_that_each_adds": [0.0, 0.01, 0.26, 0.06, 0.01, 0.24, 0.01, 0.45, 0.39, 0.23, 0.0, 0.0, 0.03, 0.0, 0.01, 0.0, 0.0, 0.0, 0.0, 0.03, 0.03, 0.03, 0.0, 0.04, 0.04, 0.12, 0.05, 0.14, 0.03, 0.12, 0.01, 0.07, 0.13, 0.13, 0.11, 0.03, 0.0, 0.0, 0.0], "other_optical_frequencies_cm-1": [], "highest_polar_longitudinal_frequency_cm-1": 934}, "structure": {"cell": {"a": 9.717, "b": 5.668, "c": 10.034, "beta": 111.07}, "sites": [["Rb", "4a", 0, 0.2187, 0], ["Li", "4a", 0.1194, 0.2407, 0.3708], ["Mo", "4a", 0.2444, 0.2499, 0.7468], ["O", "4a", 0.1152, 0.0594, 0.7783], ["O", "4a", 0.2022, 0.4546, 0.2739], ["O", "4a", 0.236, 0.2118, 0.5693], ["O", "4a", 0.4243, 0.1851, 0.8661]], "relaxed_in": "r²SCAN", "starting_structure": "a calculated one from the Materials Project"}, "ground_state": {"method": "r²SCAN", "program": "dft", "energy_above_hull_meV_per_atom": 0, "magnetic_order": "none"}, "notes_on_the_results": {"notes": ["Of the 2.80 that the ions add to the mean permittivity, 0.45 comes from the vibration at 89 cm⁻¹ (kinetic energy 67% Rb, 17% Mo and 15% O), 0.39 from that at 93 cm⁻¹ (47% Rb, 39% O and 14% Mo) and 0.26 from that at 65 cm⁻¹ (62% Rb and 31% O). The polar vibrations' mean frequency, weighted by what each adds and taken over inverse squares, is 109 cm⁻¹.", "The lowest optical vibration's kinetic energy is 45% O, 32% Mo and 19% Rb, and the highest one's 99% O."]}, "run_times": {"this_property": ["r²SCAN DFPT Γ-point phonons, permittivity and Born charges with their ground state (14 atoms, 32 k-points, further k-points of its own for the field's response): 32 s on 16 vCPUs (AMD EPYC)."]}}